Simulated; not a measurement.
{"formula": "CuGaO2", "space_group": "R-3m", "property": "the electronic and static permittivities, Born charges and optical vibrations at Γ", "method": {"name": "the dielectric response, starting from the crystal as relaxed in r²SCAN+rVV10", "program": "our DFT code", "run_in": "r²SCAN+rVV10", "as_run": ["Our DFT code calculated the response to a field by perturbation theory in r²SCAN, and the vibrations at Γ from displacements in r²SCAN+rVV10, for the relaxed crystal."], "by_quantity": ["birefringence: r²SCAN, of the electrons alone, at long wavelengths; in size", "electronic permittivity: r²SCAN", "refractive index: r²SCAN, of the electrons alone, at long wavelengths"], "in_general": "Perturbation theory gives the electronic permittivity and, except in most magnets, the Born charges. Where it can't take the ground state's functional, another stands in. Harmonic vibrations give the ions' part. Against measurements, r²SCAN's electronic permittivity was typically 5% off (HSE06's 2%), at worst 31% high or 66% low, and the top frequency 3%. Across 120 crystals, r²SCAN's static permittivity was typically 4% off below 20, and 21% above. Our DFT code gives the electrons' response and force constants. A repeat uses VASP. Our own scripts take slopes where runs give only forces or Berry phases, impose symmetry and sum rules, find the modes, and apply Gonze and Lee's formulas."}, "notes": ["Our DFT code calculated the response to a field by perturbation theory in r²SCAN, and the vibrations at Γ from displacements in r²SCAN+rVV10, for the relaxed crystal."], "values": {"electronic_permittivity": "5.49 (in r²SCAN)", "static_permittivity": 9.7, "refractive_index": "2.342 (in r²SCAN)", "birefringence": "0.314 (in r²SCAN)", "lowest_optical_vibration_at_Γ_in_cm⁻¹": 133, "highest_vibration_at_Γ_without_the_longitudinal_shift_in_cm⁻¹": 733, "highest_vibration_at_Γ_with_the_longitudinal_shift_in_cm⁻¹": 764}, "structure": {"cell": {"a": 2.954, "c": 17.129}, "sites": [["Cu", "3a", 0, 0, 0], ["Ga", "3b", 0, 0, 0.5], ["O", "6c", 0, 0, 0.1078]], "relaxed_in": "r²SCAN+rVV10", "starting_structure": "a calculated one from the Materials Project"}, "notes_on_the_results": {"notes": ["Electronic permittivity ε∞, with the ions held: 5.96 in the plane of a and b and 4.53 along c, with a mean of 5.49. Well below the gap and above the vibrations, the mean gives a refractive index of 2.342, and the birefringence is 0.314, with the lower index for a field along c.", "Born charges in e, as means over directions: Cu +1.01 (principal values +0.72, +0.72 and +1.59), Ga +3.21 (principal values +2.81, +3.41 and +3.41), O −2.11.", "Static permittivity, with the ions free and the cell held: 11.1 in the plane of a and b and 6.92 along c, with a mean of 9.73. Of the 4.25 that the ions add to the mean, 3.45 comes from the vibration at 394 cm⁻¹ (kinetic energy 75% O and 23% Ga) and 0.69 from that at 630 cm⁻¹ (80% O and 15% Cu). The lowest vibration that adds 0.1 or more is at 352 cm⁻¹ (52% Ga and 47% Cu), and adds 0.10. The polar vibrations' mean frequency, weighted by what each adds and taken over inverse squares, is 414 cm⁻¹.", "Optical vibrations at Γ, without the longitudinal shift, in cm⁻¹: 133* (×2), 352*, 375 (×2), 394* (×2), 630*, 733. Those marked * are infrared-active. The lowest one's kinetic energy is 60% Cu and 34% Ga, and the highest one's 100% O. With the field that a long polar wave brings, the highest frequency in any direction is 764 cm⁻¹, and that vibration's kinetic energy is 81% O and 10% Cu."]}, "run_times": {"this_calculation": ["Our DFT code, r²SCAN+rVV10 finite-difference Γ-point phonons with their ground state (4 atoms, 432 k-points): 6 s on 16 vCPUs (AMD EPYC).", "Our DFT code, r²SCAN DFPT permittivity and Born charges with their ground state (4 atoms, 432 k-points, 432-point k-mesh for the density and further k-points of its own for the field's response): 9 s on 4 vCPUs (AMD EPYC).", "Together these used 2.2 vCPU-minutes."]}}